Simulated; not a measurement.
{"formula": "C22H14N4O4", "space_group": "P-1", "property": "refractive index and optical absorption", "method": {"name": "r²SCAN+rVV10 by independent particles, moved to HSE06's gap, without excitons, local fields, phonons or spin–orbit coupling", "program": "dft", "known_error": "In our tests on three crystals of molecules or rare-gas atoms the refractive index was 6 to 9% too high, partly because their relaxed cells are denser than the measured ones."}, "notes": ["Local fields, which are strong in a molecule or a molecular ion, would lower the index most along its bonds, and can halve the birefringence, though they hardly changed a carbonate's.", "The onsets rest on HSE06's gap, which is too narrow in such crystals, and leave out excitons, which lower a real edge and so take back much of that error, or reverse it. In our two tests, that gap lay 0.3 and 0.4 eV above the measured edge of absorption.", "Coordinates of k are in the reciprocal axes of the conventional cell."], "caution": "Some of these results are doubtful; see the notes after them.", "values": {"refractive_index_at_long_wavelengths": 2.13, "electronic_permittivity": 4.82, "refractive_index_at_589_nm": 2.61, "refractive_index_at_589_nm_by_polarisation": {"at 42° from a": 1.56, "at 27° from c": 2.42, "at 37° from b": 3.7}, "birefringence_at_long_wavelengths": 1.296, "birefringence_at_589_nm": 2.135, "abbe_number": null, "onset_of_direct_absorption_at_1_per_μm_eV": 1.99, "onset_above_band_gap_eV": 0.01, "onset_of_direct_absorption_at_10_per_μm_eV": 2.05, "direct_absorption_at_589_nm_per_μm": 13, "efficiency_of_an_ideal_solar_cell_0.5_μm_thick_by_direct_absorption_percent": 23.0}, "structure": {"cell": {"a": 4.301, "b": 6.616, "c": 16.579, "alpha": 101.43, "beta": 90.5, "gamma": 105.57}, "sites": [["C", "2i", 0.0239, 0.3335, 0.4351], ["C", "2i", 0.0298, 0.9362, 0.162], ["C", "2i", 0.056, 0.1708, 0.3692], ["C", "2i", 0.0842, 0.809, 0.0872], ["C", "2i", 0.0973, 0.4991, 0.5804], ["C", "2i", 0.0973, 0.0362, 0.312], ["C", "2i", 0.1202, 0.3354, 0.5166], ["C", "2i", 0.1406, 0.9002, 0.2387], ["C", "2i", 0.232, 0.6497, 0.0873], ["C", "2i", 0.2858, 0.7362, 0.2376], ["C", "2i", 0.3287, 0.6114, 0.1625], ["H", "2i", 0.0002, 0.8363, 0.0295], ["H", "2i", 0.1756, 0.5008, 0.6428], ["H", "2i", 0.1721, 0.827, 0.7841], ["H", "2i", 0.2223, 0.8897, 0.8888], ["H", "2i", 0.2161, 0.208, 0.529], ["H", "2i", 0.2757, 0.5541, 0.03], ["H", "2i", 0.3669, 0.7055, 0.2947], ["O", "2i", 0.4357, 0.5887, 0.7718], ["O", "2i", 0.4882, 0.667, 0.9059], ["N", "2i", 0.1204, 0.9121, 0.8375], ["N", "2i", 0.4766, 0.4436, 0.1617]], "relaxed_in": "r²SCAN+rVV10", "starting_structure": "a measured one from the Crystallography Open Database"}, "ground_state": {"method": "r²SCAN+rVV10", "program": "dft", "energy_above_hull_meV_per_atom": 414, "magnetic_order": "none"}, "notes_on_the_results": {"notes": ["Every transition is moved up by 0.56 eV, which makes the least direct gap 1.99 eV, as in HSE06. That is also its band gap, to within 0.02 eV.", "The transition across r²SCAN+rVV10's least direct gap, at the zone-boundary point k = (0.5, 0, 0), is weak: its Kane energy 2|p|²/m is 0.68 eV, as a mean over polarisations. The first transition at that point whose mean Kane energy is 1 eV or more lies 1.06 eV higher. But absorption is strong just above that gap, so the transition across the least direct gap doesn't describe the edge.", "Some polarisation reaches 1 per μm at 1.99 eV, and at 2.49 eV all of them do, a spread of 0.50 eV. The first polarisation lies at 32° from b and the last at 52° from c, 85° apart.", "Up to 9 eV, the mean ε₂, smoothed by 0.1 eV, has 7 peaks, of which the lowest in energy and the most prominent are 3.0 at 2.1 eV, 14 at 3.0 eV, 2.1 at 5.4 eV and 3.1 at 7.6 eV.", "Light of 589 nm lies above the direct gap, so the index there is the real part of a complex one, which we haven't tested and which can change fast with the wavelength. The mean index rises by 0.1467 from 656 to 486 nm, for an Abbe number of 10.8, which doesn't count, since the crystal absorbs at or near those wavelengths.", "The mean indices, the absorption, its onsets and the efficiency are from n and k averaged over the three principal polarisations, whose permittivities are the eigenvalues of the complex tensor. The electronic permittivity is the mean of those eigenvalues in the static limit, and so needn't be the mean index squared. At 589 nm the three polarisations have indices of 1.60, 2.57 and 3.67, and coefficients 4πk/λ of 1.3, 2.3 and 35 per μm. The principal polarisations aren't all linear here, so their indices differ from those of linear ones, which give the birefringence. The onsets that are given for single polarisations are for linear ones, which needn't be these. Where the polarisations differ much, a real film or powder can be far from their mean, depending on its grains' size and orientation.", "Sunlight (AM1.5G) offers 15.0 mA/cm² above the band gap of 1.98 eV, of which a film 500 nm thick on a mirror, with no reflection at its front, absorbs 14.9. With only the radiative loss of a perfect absorber with that gap, a film's efficiency would be 23.0%.", "The remaining notes are on the crystal's structure and ground state.", "In our tests on crystals of molecules, so narrow a gap in r²SCAN+rVV10 was typically 25 to 40% narrower than HSE06's, which may itself be too narrow."]}, "run_times": {"this_property": ["HSE06 single point with band energies (44 atoms, 40 k-points, bands at 5 k-points): 39 s on 32 vCPUs (AMD EPYC).", "r²SCAN+rVV10 single point with independent-particle optics (44 atoms, 40 k-points, 20-point k-mesh for the optics, 181 bands, k·p interpolation between the k-points): 32 s on 16 vCPUs (AMD EPYC).", "r²SCAN+rVV10 single point with independent-particle optics (44 atoms, 40 k-points, 1 k-point for the optics, 53 empty bands): 26 s on 16 vCPUs (AMD EPYC).", "Together these used 36 vCPU-minutes."]}}